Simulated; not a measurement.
{"formula": "Th2FeB10", "space_group": "Pbam", "property": "orbital make-up of the electronic states", "method": {"name": "r²SCAN, with Löwdin's projections of the states", "program": "our DFT code", "known_error": "In our tests on 61 crystals, our DFT code and VASP agreed within 0.05 eV on a centre and 1 point on a share nine times in ten, but another choice of orbitals often changes a share by 10 to 60% of itself, and typically moves a centre by 0.1 eV, or by 0.3 for an early metal's d and 0.7 for a metal's p."}, "notes": ["Our DFT code projects the states on free atoms' orbitals, made orthogonal by Löwdin's method, and our own script averages over energy, so counts and shares are approximate.", "A shell's centre is the mean energy of the middle 80% of its filled states, over all its element's atoms, and its marks are the means around their 10% and 90% points. Its count includes its share of the bonds, so a formally empty shell has one too.", "Energies are from the Fermi level, and states are counted down to −12 eV, or −17 for Th 6d and B 2p. A shell may have gaps between its marks, so its centre is a mean and needn't be a level. Weight in a distant band can pull a mark far out, and the centre too.", "Densities of states are of both spins, and are converged to about 5%, except beside narrow peaks and in dips. Those at the Fermi level are averaged over about 0.1 eV, so beside a steep edge they take in its tail.", "The rest of the states lies in shells that aren't named, such as most elements' outer s, or in no orbital, as between the atoms. Most metals' empty p shells aren't projected on, so their neighbours' counts and shares take in part of that weight.", "The d shell of Th is wide enough to take in part of the neighbours' states, so its weight in the filled states and at the Fermi level can be too high.", "The f shell of Th is empty in the free atom, so its count is mixed in from other states, and its weight in the filled states and at the Fermi level depends much on the projection.", "These states are calculated without spin–orbit coupling, which would split Th 5f and Th 6d."], "structure": {"cell": {"a": 5.625, "b": 11.232, "c": 4.18}, "sites": [["Th", "4g", 0.2108, 0.3695, 0], ["Fe", "2b", 0, 0, 0.5], ["B", "4h", 0.0391, 0.1873, 0.5], ["B", "4h", 0.1274, 0.5399, 0.5], ["B", "4h", 0.1485, 0.6969, 0.5], ["B", "8i", 0.2045, 0.1135, 0.2009]], "relaxed_in": "r²SCAN", "starting_structure": "a measured one from the Crystallography Open Database"}, "values": {"filled_shells": {"Th 6d": {"electrons_per_atom": 2.2, "centre_eV": -4.39, "lower_mark_eV": -9.8, "upper_mark_eV": -0.9}, "Th 5f": {"electrons_per_atom": 0.7, "centre_eV": -2.43, "lower_mark_eV": -6.4, "upper_mark_eV": -0.3}, "Fe 3d": {"electrons_per_atom": 6.8, "centre_eV": -2.05, "lower_mark_eV": -4.6, "upper_mark_eV": -0.7}, "B 2p": {"electrons_per_atom": 2.4, "centre_eV": -5.2, "lower_mark_eV": -10.9, "upper_mark_eV": -2.0}}, "states_at_the_fermi_level_per_eV_per_atom": 0.22, "mean_states_per_eV_per_atom_in_ranges_from_the_fermi_level": {"−1.5 to 0 eV": 0.27, "−0.3 to 0 eV": 0.22, "0 to 0.3 eV": 0.2, "0 to 1.5 eV": 0.27}, "shares_at_the_fermi_level_percent": {"Fe 3d": 30, "B 2p": 29, "Th 6d": 20, "Th 5f": 17, "the rest": 4}, "states_at_the_fermi_level_per_eV_per_atom_of_its_element": {"Th 6d": 0.29, "Th 5f": 0.25, "Fe 3d": 0.87, "B 2p": 0.085}}, "ground_state": {"method": "r²SCAN", "program": "our DFT code", "energy_above_hull_meV_per_atom": 0, "magnetic_order": "none"}, "notes_on_the_results": {"notes": ["Within 1.5 eV of the Fermi level the density of states, per eV and atom and averaged over about 0.1 eV, is highest (0.78) at the lower end of that range. Within 1.5 eV of the Fermi level it is lowest (0.16) at −0.70 eV."]}, "run_times": {"this_property": ["Our DFT code, r²SCAN single point with density of states (26 atoms, 252 k-points, 1,152-point k-mesh for the density of states): 55 s on 16 vCPUs (AMD EPYC)."]}}